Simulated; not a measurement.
{"formula": "KFe(SO4)2", "space_group": "C2/m", "property": "electronic permittivity and Born charges", "method": {"name": "HSE06 perturbation theory, with the ions held, on the structure from r²SCAN+U (U = 2.5 eV on Fe), in its magnetic order and averaged over that order's domains", "program": "dft", "known_error": "In our tests of HSE06 on 15 magnetic insulators, beside four in which it gave no value or didn't finish, the electronic permittivity was typically 6% from the measured one, and no crystal's mean error was much over 10%, except in two compounds of Eu, whose values were 20 and 51% too high."}, "notes": ["The indices and the reflectance, at normal incidence, hold well below the gap and above the vibrations, and the polarisability is by Clausius and Mossotti's relation. A single permittivity is a mean over directions, and the single index and the reflectance follow from the mean electronic permittivity. The principal indices are listed lowest first, and the birefringence is their spread.", "Tensors have x along a and y in the plane of a and b, and a Born tensor is that of the atom at its site's listed position, with a row for each direction of the field. An element's sites are numbered in the structure's order.", "The structure's stability wasn't tested in HSE06.", "The remaining notes are on the crystal's structure and ground state.", "In our tests on oxides, the gap in r²SCAN with a U missed measured ones by 0.5 eV on average, and was about as often too wide as too narrow.", "r²SCAN+U can choose the wrong magnetic order, or give one to a crystal that really has none."], "values": {"electronic_permittivity": 2.72, "refractive_index": 1.65, "principal_refractive_indices": [1.581, 1.671, 1.689], "birefringence": 0.108, "reflectance_below_the_gap": 0.06, "electronic_polarisability_Å3_per_formula_unit": 14.4, "electronic_permittivity_tensor": [[2.79, 0, 0], [0, 2.85, 0], [0, 0, 2.5]], "born_charges_e": [{"site": "K", "mean": 1.27, "tensor": [[1.11, 0, 0.04], [0, 1.16, 0], [-0.1, 0, 1.56]]}, {"site": "Fe", "mean": 3.94, "tensor": [[4.47, 0, -0.8], [0, 4.47, 0], [0.54, 0, 2.87]]}, {"site": "S", "mean": 4.14, "tensor": [[4.31, 0, 0.89], [0, 4.65, 0], [-0.49, 0, 3.45]]}, {"site": "O1", "mean": -1.75, "tensor": [[-2.89, 0, -1.29], [0, -1.0, 0], [-0.76, 0, -1.37]]}, {"site": "O2", "mean": -1.39, "tensor": [[-1.22, 0, 0.24], [0, -1.08, 0], [0.5, 0, -1.86]]}, {"site": "O3", "mean": -1.8, "tensor": [[-1.5, -0.92, 0.27], [-0.94, -2.69, 0.65], [0.27, 0.46, -1.21]]}]}, "measured": ["Measured: refractive index 1.593 (yavapaiite, at 589 nm, least principal value).", "Measured: refractive index 1.698 (yavapaiite, at 589 nm, greatest principal value).", "Measured: refractive index 1.684 (yavapaiite, at 589 nm, middle principal value)."], "structure": {"cell": {"a": 8.153, "b": 5.19, "c": 7.867, "beta": 95.31}, "sites": [["K", "2a", 0, 0, 0], ["Fe", "2c", 0, 0, 0.5], ["S", "4i", 0.372, 0, 0.7025], ["O", "4i", 0.2398, 0, 0.5605], ["O", "4i", 0.3128, 0, 0.8702], ["O", "8j", 0.0232, 0.2676, 0.317]], "relaxed_in": "r²SCAN+U (U = 2.5 eV on Fe)", "starting_structure": "a measured one from the Crystallography Open Database"}, "ground_state": {"method": "r²SCAN+U", "program": "dft", "energy_above_hull_meV_per_atom": 0, "magnetic_order": "antiferromagnetic"}, "run_times": {"this_property": ["HSE06 single point (24 atoms, 16 k-points, spin-polarised): 39 s on 16 vCPUs (AMD EPYC).", "HSE06 DFPT permittivity and Born charges with their ground state (24 atoms, 16 k-points, further k-points of its own for the field's response, spin-polarised): 5.7 min on 32 vCPUs (AMD EPYC).", "Together these used 3.2 vCPU-hours."]}}